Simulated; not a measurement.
{"formula": "LaAu3Si2", "space_group": "C2/m", "property": "optical response and colour of a metal", "method": {"name": "r²SCAN", "program": "dft", "known_error": "In our tests on 21 metals, its reflectance near 633 nm missed the measured one by 4 percentage points in the median, but by 19 to 28 in copper, TiN and AuAl₂, and in an earlier test by 38 in VN."}, "notes": ["The spectrum is that of independent particles, without local fields or spin–orbit coupling. The free electrons' damping isn't calculated, but taken as 0.1 eV. The transitions between bands are smeared by 0.1 eV, and their lifetimes, which would smooth peaks and dips, are left out.", "A reflectance is a flat surface's at normal incidence, and the colour is that of its mirror reflection in daylight. They and ε are means over polarisations. The film is free-standing and has that mean ε, and the sunlight is AM1.5G. The sphere is far smaller than the wavelength, and a value for a range is a mean over photon energy.", "r²SCAN puts the filled d bands of Au too high, so any transitions from them begin too low, in a true metal by some tenths of an eV. r²SCAN misplaces the f levels of La, so the transitions from or to them are unreliable.", "The lowest plasmon is taken as the first energy at which ε₁ rises through zero with an ε₂ under 2, or under 5 if that zero is sharp. The strongest peak of energy loss can lie far higher. Over 8 eV ε₁ often grazes zero, so the plasmon can be many eV wide, and another zero could have counted. Its energy hasn't been tested against measurement."], "values": {"unscreened_plasma_energy_of_free_electrons_eV": 3.62, "least_unscreened_plasma_energy_over_polarisations_eV": 2.65, "polarisation_of_plasmon_and_onset": "in the direction in which the crystal conducts best", "lowest_plasmon_eV": 13.69, "interband_onset_eV": null, "reflectance_percent": {"450 nm": 48, "550 nm": 53, "633 nm": 53, "650 nm": 53}, "permittivity_at_633_nm": {"ε1": 0.48, "ε2": 19}, "interband_ε2": {"0.5 eV": 66, "0.75 eV": 39, "1 eV": 31, "1.25 eV": 27, "1.5 eV": 24, "2 eV": 19, "3 eV": 12, "5 eV": 8.3}, "colour_CIELAB": {"L*": 78, "a*": -2, "b*": 5, "C*": 5}, "sunlight_absorbed_by_an_opaque_piece_percent": 43, "daylight_through_a_10_nm_film_percent": 25, "width_of_hyperbolic_range_eV": 0.0, "absorption_of_a_small_sphere_in_water_um2_per_um3": {"400 to 700 nm": 17, "700 to 1350 nm": 5.6}, "mean_interband_ε2_from_800_to_2500_nm": 35}, "structure": {"cell": {"a": 15.911, "b": 4.327, "c": 7.572, "beta": 114.7}, "sites": [["La", "4i", 0.1521, 0, 0.0735], ["Au", "4i", 0.0411, 0, 0.3584], ["Au", "4i", 0.3174, 0, 0.5903], ["Au", "4i", 0.3836, 0, 0.2758], ["Si", "4i", 0.1866, 0, 0.6823], ["Si", "4i", 0.4863, 0, 0.8348]], "relaxed_in": "r²SCAN", "starting_structure": "a calculated one from the Alexandria database"}, "ground_state": {"method": "r²SCAN", "program": "dft", "energy_above_hull_meV_per_atom": 39, "magnetic_order": "none"}, "notes_on_the_results": {"notes": ["The free electrons' plasma energy is 3.62 eV (4.4 along b, 3.5 at 11° from a and 2.7 at 35° from c). The plasmon is given for light polarised in the direction in which the crystal conducts best. With the transitions between bands, the lowest plasmon lies at 13.69 eV, where that polarisation's ε₁ rises through zero and ε₂, with the free electrons' part, is 1.2.", "For light polarised in the direction in which the crystal conducts best, the ε₂ of the transitions between bands is already over 1 at 0.3 eV, the lowest energy that is looked at, so no onset is given. A clear window, in which it stays under 1 just above the plasmon, is looked for only where the plasmon lies under 5 eV.", "At 633 nm, by axis, ε is −3.6 + 21i along b, 1.7 + 17i at 32° from a and 3.4 + 20i at 57° from c. Depending on the polarisation, the reflectance runs from 48 to 58%, a contrast of 10 points.", "The absorption of a small sphere of it in water has no strong, clear peak between 0.5 and 5 eV, but rises to 61 μm² per μm³ by 5 eV. The sphere's plasmon needs ε₁ near −3.5 and a small ε₂.", "From 0.84 eV to 4.19 eV, ε₁ is negative for one polarisation and positive for another. But to count as hyperbolic it has to be larger in size than ε₂ in both, and no such range is 0.05 eV wide. Within that stretch it comes nearest at 1.07 eV, where ε is −13 + 30i along b and 7.2 + 29i at 40° from a."]}, "run_times": {"this_property": ["r²SCAN single point with independent-particle optics (12 atoms, 288 k-points, 170 bands, k·p interpolation between the k-points): 57 s on 16 vCPUs (AMD EPYC)."]}}